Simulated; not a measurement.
{"formula": "Sr2PdIrO6", "space_group": "C2/m", "property": "lattice thermal conductivity", "of": {"temperature_K": 600}, "method": {"name": "the phonons' Boltzmann equation with three-phonon, four-phonon and isotope scattering but none by spins, and wave-like tunnelling between branches, on forces from r²SCAN", "program": "The DFT code, phono3py 4.13 and FourPhonon 1.3, with our own scripts for the force constants", "known_error": "In our test of r²SCAN near 300 K on 7 crystals with such strongly damped phonons, it was typically a factor of 1.4 from the measured value, and mostly too low. None of those was a metal or a magnet, or held hydrogen."}, "notes": ["The crystal is taken as perfectly ordered, and any mixing of its elements on one kind of site, as in a solid solution, would usually lower the conductivity, and greatly if their masses differ widely.", "The conductivity is a mean over directions, for the perfect lattice as it is at 0 K, whether or not that survives to this temperature.", "The force constants were fitted to the forces in 70 randomly displaced supercells, with Born charges found by perturbation theory with PBEsol+U, on the crystal as relaxed in that, with a U of 2.5 eV on Ir.", "The forces are those of the antiferromagnetic state that was calculated, at 0 K. Heat that the spins carry is left out, and so is their scattering of phonons. That scattering would lower the lattice's part, above all where the spins are disordered. In our test at 300 K, MnF₂, MnO and MnTe, and NiO and Fe₂O₃ with a U, came out at 0.7 to 1.4 times their measured conductivities, but Cr₂O₃ at 3.4 times.", "The strongest bonds set the cubic forces' share, which says little of a loosely held atom.", "The carriers' medians are weighted by the heat that each mode carries, and that of the free path needn't be the product of the other two. These medians follow whichever modes still carry the heat, so more scattering can raise them.", "Branches are counted from the lowest at each wavevector.", "The phonons' mesh has 990 wavevectors, and a listed mode's share of the heat is that of all its equivalent wavevectors together. The modes nearest Γ also stand for the longer waves that the mesh misses, so their shares, and those of the lowest frequencies, depend on the mesh. The four-phonon rates are sampled at random, so the lifetime and share of a mode that is scattered mostly that way can be far off.", "Tunnelling between branches is in the conductivity, and is left out of the shares of the heat and of the medians.", "An element's sites are numbered in the order in which the structure lists them.", "The heat capacity and the diffusivity too are the vibrations' alone.", "Wavevectors q are in the reciprocal axes of the conventional cell.", "The values leave out spin–orbit coupling.", "The remaining notes are on the crystal's structure and ground state.", "With spin–orbit coupling a gap in r²SCAN is usually too narrow, so it needn't be nearer the real one than the gap without.", "The magnetic orders were compared without spin–orbit coupling, which is strong on Ir, and can change which is lowest.", "r²SCAN can choose the wrong magnetic order, or give one to a crystal that really has none."], "caution": "Some of these results are doubtful; see the notes after them.", "values": {"conductivity_W_per_m_K": 3.2, "conductivity_by_axis_W_per_m_K": {"a": 2.3, "b": 3.0, "c": 3.9}, "principal_conductivities_W_per_m_K": [2.3, 3.0, 4.1], "isotopically_pure_conductivity_W_per_m_K": 3.2, "conductivity_in_100_nm_grains_W_per_m_K": 2.4, "conductivity_by_axis_within_one_100_nm_grain_W_per_m_K": {"a": 1.7, "b": 2.5, "c": 2.9}, "frequency_below_which_heat_is_carried_in_100_nm_grains_cm-1": {"50%": 63, "90%": 190}, "percent_of_heat_by_the_lowest_three_branches_in_100_nm_grains": 75, "lattice_thermal_diffusivity_mm2_per_s": 1.1, "isochoric_heat_capacity_MJ_per_m3_K": 2.87, "heat_carriers": {"median_free_path_nm": 17, "median_speed_km_per_s": 2.8, "median_lifetime_ps": 6.1, "percent_of_heat_capacity_that_carries_half_the_heat": 0.73}, "frequency_below_which_heat_is_carried_cm-1": {"50%": 52, "90%": 153}, "percent_of_heat_by_frequency_cm-1": {"0 to 50": 49, "50 to 100": 32, "100 to 150": 9, "150 to 200": 3, "200 to 250": 2, "250 to 300": 1, "over 300": 4}, "percent_of_heat_by_branch": {"1": 25, "2": 27, "3": 28, "4": 3, "5": 1, "6": 1, "7 to 30": 13}, "modes_that_carry_the_most_heat": [{"branch": 2, "at": "q = (1/5, 0, −1/11)", "equivalent_wavevectors": 2, "frequency_cm-1": 19, "speed_km_per_s": 4.1, "lifetime_ps": 55, "percent_of_heat": 3.7}, {"branch": 3, "at": "q = (0, 0, 1/11)", "equivalent_wavevectors": 2, "frequency_cm-1": 38, "speed_km_per_s": 5.9, "lifetime_ps": 25, "percent_of_heat": 3.4}, {"branch": 3, "at": "q = (1/5, 0, 0)", "equivalent_wavevectors": 2, "frequency_cm-1": 31, "speed_km_per_s": 4.5, "lifetime_ps": 33, "percent_of_heat": 2.7}, {"branch": 2, "at": "q = (1/5, 0, 0)", "equivalent_wavevectors": 2, "frequency_cm-1": 19, "speed_km_per_s": 3.6, "lifetime_ps": 44, "percent_of_heat": 2.2}, {"branch": 3, "at": "q = (0, 1/9, 0)", "equivalent_wavevectors": 2, "frequency_cm-1": 39, "speed_km_per_s": 5.5, "lifetime_ps": 14, "percent_of_heat": 1.9}, {"branch": 3, "at": "q = (0, 1/9, 1/11)", "equivalent_wavevectors": 4, "frequency_cm-1": 57, "speed_km_per_s": 5.8, "lifetime_ps": 7.4, "percent_of_heat": 1.8}, {"branch": 3, "at": "q = (1/5, 0, −1/11)", "equivalent_wavevectors": 2, "frequency_cm-1": 33, "speed_km_per_s": 4.3, "lifetime_ps": 23, "percent_of_heat": 1.8}, {"branch": 3, "at": "q = (1/5, 1/9, −1/11)", "equivalent_wavevectors": 4, "frequency_cm-1": 49, "speed_km_per_s": 5.2, "lifetime_ps": 8.1, "percent_of_heat": 1.5}], "heat_capacity_weighted_anharmonic_linewidth_percent_of_frequency": 4.8, "cubic_forces_at_classical_thermal_displacements_percent_of_harmonic": 23, "four_phonon_percent_of_heat_carrying_phonons_scattering": 16, "tunnelling_percent_of_conductivity": 12}, "structure": {"cell": {"a": 10.557, "b": 5.388, "c": 5.042, "beta": 109.39}, "sites": [["Sr", "4i", 0.2284, 0, 0.7118], ["Pd", "2a", 0, 0, 0], ["Ir", "2d", 0, 0.5, 0.5], ["O", "4i", 0.326, 0, 0.2273], ["O", "8j", 0.0723, 0.2485, 0.3083]], "relaxed_in": "r²SCAN", "starting_structure": "a calculated one from the Alexandria database"}, "ground_state": {"method": "r²SCAN", "program": "dft", "energy_above_hull_meV_per_atom": 29, "magnetic_order": "antiferromagnetic"}, "notes_on_the_results": {"notes": ["The direction of the lowest principal value lies 4° from a.", "The conductivity would be 17% higher without four-phonon scattering, and 1% lower in the relaxation-time approximation.", "Our own correction for the longest sound waves, which phono3py's mesh samples poorly, gives 12% of the conductivity.", "The grains' walls are taken to scatter every phonon. The conductivity in grains includes 0.38 W/(m K) of tunnelling, which was calculated again with the walls' scattering added to the modes' widths. The values by axis within one grain include tunnelling.", "Tunnelling isn't calculated again for the mean values without four-phonon scattering and with one isotope of each element, but is held at 0.38 W/(m K).", "By the fitted force constants, the lowest optical mode at Γ is 112 cm⁻¹, moving the atoms mostly along b, with 67% of its kinetic energy on Sr and 17% on Ir; and the lowest mode of the waves that double the cell, at the zone-boundary point q = (1, 0, 0), is 26 cm⁻¹, moving the atoms mostly along b, with 72% of its kinetic energy on Sr and 28% on O (27% on O2). Under 40 cm⁻¹ the fit can be off by tens of cm⁻¹, and can hide a weak instability. A mode can be low because its atoms are heavy, so these shares needn't show which atom is held most loosely.", "At 600 K its phonons are strongly damped. Heat then also shifts their frequencies, which is left out, and can change the value by a third or more.", "A separate calculation of its harmonic spectrum, by frozen waves, found no imaginary mode at its own wavevectors.", "The remaining notes are on the crystal's structure and ground state.", "Without a U, the gap in r²SCAN of a compound with moments on an open d shell can be several times too narrow."]}, "run_times": {"this_property": ["Drawing of randomly displaced supercells: 2 s on 4 vCPUs (AMD EPYC).", "r²SCAN single point, 74 runs (spin-polarised): from 19 s (60 atoms, 2×2×2 k-mesh) to 89 s (100 atoms, 12 k-points) on 16 vCPUs, summing to 51 min.", "PBEsol+U single point, 12 runs (20 atoms, spin-polarised): from 8 s (24 k-points, light settings) to 23 s (45 k-points) on 4 vCPUs (AMD EPYC), summing to 3.0 min.", "PBEsol+U single point, 2 runs (20 atoms, 192 k-points, spin-polarised): 16 to 19 s each on 16 vCPUs.", "PBEsol+U search for the lowest filling of the orbitals, 2 runs (20 atoms, 12 k-points, spin-polarised, light settings): 9 s each on 4 vCPUs (AMD EPYC).", "PBEsol+U relaxation (20 atoms, 72 k-points, spin-polarised, 7 steps): 24 s on 16 vCPUs (AMD EPYC).", "PBEsol+U single point with band energies, 3 runs (20 atoms, 192 k-points, spin-polarised): from 19 s (bands at 36 k-points) to 30 s (bands at 155 k-points) on 16 vCPUs (AMD EPYC), summing to 71 s.", "PBEsol+U DFPT permittivity and Born charges with their ground state (20 atoms, 192 k-points, 405-point k-mesh for the density and further k-points of its own for the field's response, spin-polarised): 4.2 min on 32 vCPUs (AMD EPYC).", "phono3py and FourPhonon, phonon Boltzmann transport with three-phonon scattering and randomly sampled four-phonon processes, after a fit of force constants to given forces (10 atoms, 990 three-phonon q-points): 5.5 min on 16 vCPUs (AMD EPYC).", "Together these used 18 vCPU-hours."]}}